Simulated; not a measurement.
{"title": "Dissociative adsorption, on bare Rh(111): Si₂H₆ dissociates at its bond to SiH₃", "sort": "dissociative adsorption", "process": "Steps of this sort occur in chemical vapour and atomic layer deposition. These molecules and this surface are one of many combinations that were calculated for comparison, and need not be a working process.", "equation": "Si₂H₆ → SiH₃* + SiH₃*", "notation": "A star marks what is bound to the surface. SiH₃ is silyl.", "surface": "bare Rh(111)", "molecules": ["Si₂H₆, disilane"], "series": [{"series": "on several surfaces: Si₂H₆ dissociates at its bond to SiH₃", "what_changes": "the surface", "here": "bare Rh(111)"}, {"series": "on bare Rh(111): SiH₃L dissociates at its bond to L", "what_changes": "the ligand L", "here": "SiH₃"}], "method": {"slab": "The slab was cut from the bulk crystal, with 4 atomic layers. The lowest 2 are held at the bulk's places. The cell has r²SCAN+rVV10's own lattice constants. For this record DFT relaxed all but the 32 held atoms of the slab's 64 (Rh₆₄), in a periodic cell of 10.71 by 10.71 Å at 120° (0.99 nm²) that is 25 Å high.", "dft": "Plane-wave PAW DFT in our DFT code, with a cutoff of 510 eV (around which the plane waves fade out), a 3×3 mesh of k-points centred on Γ, Gaussian smearing of 0.2 eV and a dipole correction. Each gas is one molecule in a box, at the same cutoff. Structures were converged on r²SCAN+rVV10's own forces, to 0.03 eV/Å unless a doubt says otherwise, by our optimiser, in which a learned potential only chooses the next point. Each energy is then a single point with a search for lower electronic states, magnetic ones included. That search keeps the metal's magnetic order. The values in rev-vdW-DF2 and RPBE are such single points on r²SCAN+rVV10's structures, and not those methods' own minima or saddles. RPBE has no dispersion term, so can put a state that dispersion binds, as it does a large adsorbed molecule, far too high.", "search": "Paths were searched with the potential PET-MAD (PET-MAD-S 1.6, learned from r²SCAN without spin), with D3(BJ) added. From 3 choices of reacting atoms it relaxed 160 poses with the bonds half made, tried to climb from 0 of them to saddles, and drove the bonds from 20 other starts, and found 6 paths, repeats included. The choices were of these sorts: over one Rh atom; with the molecule's Si brought to a Rh atom bonded to nine Rh, and its Si to a Rh atom bonded to nine Rh; with only the ligand brought to a Rh atom bonded to nine Rh. A second learned potential made 64 further searches for saddles and relaxed 200 poses of the adsorbed gas. One of the lowest paths was then tried in DFT. A lower path, or another reaction altogether, may exist. Any barrier between the gas and the path's start wasn't searched for in DFT.", "zero_point_terms": "They are harmonic, from the vibrations of 9 atoms at and around the reacting bonds, with all the others held. Each is for r²SCAN+rVV10's own states, and needn't suit a method whose value is between others."}, "known_errors": ["This sort of step missed our check against measurements. Against 10 barriers from the gas to the dissociation of H₂, CH₄ and NH₃ on elemental metals, derived from experiments, r²SCAN+rVV10 was off by 0.34 eV on average (55% of their mean size), and too low in 9. Of 24 differences over 0.3 eV between those cases, r²SCAN+rVV10 had the right sign in 24, and was off by 0.26 eV (35%) on average. Most of the references are for a rigid face, where ours relaxes. That of H₂ on Ru is on the way in from the gas, where ours is a later saddle. No precursor was checked.", "In 97 random steps of this kind, searched with one potential, a second search with twice the tries found a path more than 0.1 eV lower, or one with no barrier, in 16, where barriers averaged 0.9 eV. Three slower ones hadn't ended, and neither search can find a mechanism that wasn't among its routes.", "On our structures, mostly of non-metals, VASP's single points repeated 133 of r²SCAN+rVV10's barriers to 0.008 eV on average (1% of their mean size), and 159 reaction energies to 0.012 eV (1%). A finer k-mesh moved such values by under 0.01 eV on average (under 1%), and by 0.17 eV at most.", "Energies are electronic ones, extrapolated to no smearing, with no zero-point, thermal or entropy terms and no spin–orbit coupling. They hold for this slab and coverage, and the slab's size wasn't varied for this case."], "doubts": ["Some of these results are doubtful; see the notes after them."], "reacting_bonds": {"site_and_mechanism": "over one Rh atom", "bonds_to_break": ["Si65–Si69"], "pairs_that_the_search_drew_together": ["Si65–Rh55", "Si69–Rh55"]}, "outcome": "No barrier was found along this path. DFT followed it downhill to the reacted state. It starts 0.45 eV below the reactants apart, with the gas's nearest atom 3.4 Å from one of the surface's.", "values": [{"quantity": "barrier from the path's start to its end", "definition": "No saddle was found, in r²SCAN+rVV10. The other methods didn't test that.", "eV": {"r²SCAN+rVV10": 0.0}}, {"quantity": "reaction energy, with further reactions", "definition": "The energy of the path's end less that of the reactants apart. It's negative where the step releases energy. The product is the minimum in which this path ends, and may not be the lowest. It isn't that of the equation as written, since other bonds have changed too (in the path's end, Rh50–Si65, Rh50–H66, Rh52–H70, Rh53–H67, Rh53–H70, Rh54–Si65, Rh54–H67, Rh56–Si69 and 8 more formed, and Si65–H66, Si65–H67, Si69–H70 and Si69–H71 parted).", "eV": {"r²SCAN+rVV10": -6.53, "rev-vdW-DF2": -5.77, "RPBE": -4.25}, "agreement": "The slab's 2 methods with dispersion agree on the sign, and span 0.76 eV, or 12% of r²SCAN+rVV10's value. RPBE, without dispersion, has the same sign as r²SCAN+rVV10.", "zero_point_term_to_add_eV": {"r²SCAN+rVV10": -0.18}}], "notes": ["In rev-vdW-DF2 the atoms' moments differ much from r²SCAN+rVV10's in the surface before the step and the path's end.", "In RPBE the atoms' moments differ much from r²SCAN+rVV10's in the surface before the step and the path's end."], "states": {"about": "All of these are r²SCAN+rVV10's, unless a key names another method. An atom's number is its place in the cell, and a bonded neighbour is any atom within about 1.3 times the sum of the covalent radii, which at a saddle can be a mere contact. Energies count from the surface before the step, with any arriving gas far away. Stiff vibrations are the harmonic ones above 1300 cm⁻¹, of the atoms around the reacting bonds alone. Bader's charges are left out where their basins were doubtful, and on a slab with covalent bonds between like atoms, where their signs can mislead. Löwdin's are on another scale, and are too positive by the electrons that their orbitals miss, as their mean shows. Atoms' moments are Hirshfeld's. Where a molecule has no bound empty level, its LUMO is a state of its box. A d band's centre is taken from 10 eV below the Fermi level to 5 eV above. The dipole is the whole cell's, and is positive where its positive end is on top.", "in_order": [{"state": "the surface before the step", "is": "a minimum", "bonded_neighbours_Å": {"Rh55": "9 Rh at 2.66 to 2.68"}, "bader_charges_e": {"Rh55": -0.05}, "loewdin_charges_e": {"Rh55": 0.1, "mean of all atoms": 0.14}, "moments_muB": {"cell": 0.5, "Rh55": -0.46}, "work_function_eV": 5.22, "d_band_centres_from_the_fermi_level_eV": {"Rh55": -1.95}, "cell's_moment_by_method_muB": {"r²SCAN+rVV10": 0.5, "rev-vdW-DF2": 0.0, "RPBE": 0.0}, "dipole_e_Å": 0.01}, {"state": "the arriving gas", "is": "a molecule of Si₂H₆", "lengths_Å": {"Si65–Si69": 2.33}, "stiff_vibrations_per_cm": [2207, 2215, 2216, 2216, 2226, 2226], "bonded_neighbours_Å": {"Si65": "H66 1.48, H67 1.48, H68 1.48, Si69 2.33", "Si69": "H72 1.48, H70 1.48, H71 1.48, Si65 2.33"}, "loewdin_charges_e": {"Si65": 0.4, "Si69": 0.4, "mean of all atoms": 0.05}, "homo_lumo_gap_eV": {"r²SCAN+rVV10": 7.19}}, {"state": "the path's start", "is": "no minimum, but the point from which DFT's free relaxation began, as the potential's search placed it", "energy_eV": -0.45, "lengths_Å": {"Si65–Si69": 2.35, "Si65–Rh55": 4.02, "Si69–Rh55": 4.04}}, {"state": "the path's end", "is": "a minimum", "energy_eV": -6.53, "lengths_Å": {"Si65–Si69": 3.22, "Si65–Rh55": 2.29, "Si69–Rh55": 2.29}, "stiff_vibrations_per_cm": [2162, 2172], "bonded_neighbours_Å": {"Rh55": "Si69 2.29, Si65 2.29, 9 Rh at 2.70 to 2.76", "Si65": "H68 1.49, Rh54 2.27, Rh50 2.27, Rh55 2.29", "Si69": "H72 1.49, Rh56 2.27, Rh60 2.28, Rh55 2.29"}, "bader_charges_e": {"Rh55": -0.68, "Si65": 1.76, "Si69": 1.72, "sum over the atoms from the gas": 1.52}, "loewdin_charges_e": {"Rh55": 0.15, "Si65": 0.18, "Si69": 0.18, "mean of all atoms": 0.13}, "moments_muB": {"cell": 1.86, "Rh55": -0.07, "Si65": 0.01, "Si69": 0.01}, "work_function_eV": 4.82, "dipole_e_Å": 0.23, "other_bonds_since_the_reactants": "Rh50–Si65, Rh50–H66, Rh52–H70, Rh53–H67, Rh53–H70, Rh54–Si65, Rh54–H67, Rh56–Si69 and 8 more formed, and Si65–H66, Si65–H67, Si69–H70 and Si69–H71 parted"}]}, "structures": {"about": "Positions in Å of the reacting groups and the atoms that hold them, with the vacuum along +z. The slab is periodic in its plane, so two bonded atoms may be printed a cell apart. The minima and saddles are r²SCAN+rVV10's.", "the path's start": "Rh50 4.02 -0.77 12.51; Rh52 1.34 3.87 12.50; Rh53 8.04 -3.09 12.50; Rh54 6.70 -0.77 12.51; Rh55 5.36 1.55 12.51; Rh56 4.02 3.87 12.51; Rh58 9.38 -0.77 12.50; Rh60 6.70 3.87 12.51; Rh61 2.68 -3.09 12.50; Rh62 1.34 -0.77 12.50; Rh64 9.38 3.87 12.50; Si65 4.83 0.50 16.35; H66 3.55 0.55 15.60; H67 5.70 -0.55 15.75; H68 4.54 0.10 17.76; Si69 5.91 2.59 16.37; H70 5.03 3.65 15.79; H71 7.18 2.56 15.60; H72 6.22 2.96 17.77", "the path's end": "Rh50 3.98 -0.80 12.60; Rh52 1.31 3.85 12.52; Rh53 8.04 -3.10 12.54; Rh54 6.74 -0.80 12.59; Rh55 5.36 1.55 12.64; Rh56 3.99 3.88 12.61; Rh58 9.41 -0.77 12.52; Rh60 6.73 3.88 12.62; Rh61 2.68 -3.10 12.54; Rh62 1.31 -0.77 12.51; Rh64 9.40 3.85 12.52; Si65 5.36 -0.07 14.25; H66 2.68 -1.52 13.56; H67 8.04 -1.52 13.56; H68 5.36 -0.11 15.74; Si69 5.35 3.15 14.28; H70 2.69 4.61 13.57; H71 8.03 4.60 13.57; H72 5.35 3.17 15.77"}, "notes_on_the_results": {"doubts": ["In r²SCAN+rVV10 this slab is slightly lower with weak magnetic moments, which are probably an artefact of the functional.", "By the path's end, Rh50–Si65, Rh50–H66, Rh52–H70, Rh53–H67, Rh53–H70, Rh54–Si65, Rh54–H67, Rh56–Si69 and 8 more formed, and Si65–H66, Si65–H67, Si69–H70 and Si69–H71 parted too. The equation doesn't show that, and the energies include it."]}, "run_times": ["search for the step's paths with the learned potential PET-MAD and D3(BJ) (72 atoms): 2,548 s on 16 vCPUs (AMD EPYC).", "first guesses at the step's saddles with the learned potential PET-MAD and D3(BJ) (72 atoms): 216 s on 16 vCPUs (Intel Xeon).", "searches for saddles and their ends with a learned potential, and not DFT (72 atoms): 72 s on one shared H100.", "relaxations with a learned potential, and not DFT, 2 runs (72 atoms): 45 s each on one shared H100.", "checks of the proposed structures with the learned potential PET-MAD and D3(BJ) (72 atoms): 84 s on 8 vCPUs (AMD EPYC).", "r²SCAN+rVV10 relaxation in our DFT code, with the learned potential PET-MAD choosing the steps, 2 runs (64 atoms): 170 to 716 s each on 16 vCPUs (AMD EPYC, Intel Xeon).", "r²SCAN+rVV10 single point in our DFT code, with a search for lower electronic states, 4 runs (64 to 72 atoms): 351 to 2,194 s each on 16 vCPUs (AMD EPYC, Intel Xeon).", "r²SCAN+rVV10 relaxation of a molecule in our DFT code, with the learned potential PET-MAD choosing the steps (8 atoms): 28 s on 8 vCPUs (AMD EPYC).", "r²SCAN+rVV10 single point of a molecule in our DFT code, with a search for lower electronic states (8 atoms): 34 s on 8 vCPUs (AMD EPYC).", "r²SCAN+rVV10 search for saddles and their ends in our DFT code, with the learned potential PET-MAD choosing the steps (72 atoms): 2,061 s on 16 vCPUs (AMD EPYC).", "search for the lowest product with the learned potential PET-MAD and D3(BJ) (72 atoms): 180 s on 16 vCPUs (Intel Xeon).", "rev-vdW-DF2 single point of a molecule in our DFT code, with a search for lower electronic states (8 atoms): 33 s on 8 vCPUs (Intel Xeon).", "RPBE single point of a molecule in our DFT code, with a search for lower electronic states (8 atoms): 13 s on 8 vCPUs (AMD EPYC).", "rev-vdW-DF2 single point in our DFT code, with a search for lower electronic states, 2 runs (64 to 72 atoms): 230 to 252 s each on 16 vCPUs (AMD EPYC).", "RPBE single point in our DFT code, with a search for lower electronic states, 2 runs (64 to 72 atoms): 229 to 601 s each on 16 vCPUs (AMD EPYC, Intel Xeon).", "r²SCAN+rVV10 force constants by finite differences in our DFT code, 2 runs (64 to 72 atoms): 913 to 2,423 s each on 16 vCPUs (AMD EPYC).", "r²SCAN+rVV10 force constants by finite differences in our DFT code (8 atoms): 283 s on 8 vCPUs (Intel Xeon)."]}